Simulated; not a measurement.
{"formula": "Nb2P5", "space_group": "Pnma", "property": "surface energy and work function", "of": {"face": "(1 0 1)", "terminations": ["half a plane of P, with Nb at 0.56 Å beneath it as cut", "P, with half a plane of P at 0.09 Å and P at 0.27 Å beneath it as cut"]}, "method": {"name": "r²SCAN on a slab", "program": "dft", "known_error": "In our r²SCAN tests, work functions were 0.2 eV too low on average and up to 0.7 (37 faces of 16 crystals), and five elements' mean surface energies within 21% of measurement; compounds' are untested."}, "notes": ["The surface stress is rough: in our test on one face of a metal, it went from 0.8 to 1.9 N/m with the mesh and the thickness.", "The cut isn't flat, but goes round some atoms.", "The cut breaks 12.8 Nb–P (2.53 to 2.68 Å) and 3.2 P–P (2.16 to 2.20 Å) bonds per nm², for the two new faces together.", "The slab's two sides differ, so its energy and stress are their means, and any pair of numbers is in the order of the terminations.", "The slab is bare and stoichiometric. A learned potential (PET-OMat) chose its cut and starting positions, from which r²SCAN relaxed it, with its middle held. A reconstruction may have been missed, and no other thickness was tried."], "values": {"mean_surface_energy_J_per_m2": 1.22, "work_function_eV": [4.6, 5.23], "mean_tensile_surface_stress_averaged_over_directions_N_per_m": 1.4, "outer_atoms_move_out_from_slab_middle_A": [{"P": -0.12}, {"P": 0.02}]}, "structure": {"cell": {"a": 16.745, "b": 3.383, "c": 7.916}, "sites": [["Nb", "4c", 0.0952, 0.25, 0.1647], ["Nb", "4c", 0.2736, 0.25, 0.1737], ["P", "4c", 0.022, 0.25, 0.8798], ["P", "4c", 0.0403, 0.25, 0.4626], ["P", "4c", 0.1155, 0.25, 0.6844], ["P", "4c", 0.3153, 0.25, 0.4973], ["P", "4c", 0.3149, 0.25, 0.847]], "relaxed_in": "r²SCAN", "starting_structure": "a calculated one from the Materials Project", "slab": {"atoms": 56, "thickness_A": 14.3, "surface_cell": {"a": 3.38, "b": 18.52, "gamma": 90.0}}}, "ground_state": {"method": "r²SCAN", "program": "dft", "energy_above_hull_meV_per_atom": 19, "magnetic_order": "none"}, "notes_on_the_results": {"notes": ["Another cut of this face gives 1.17 J/m², as the mean of its two sides."]}, "run_times": {"this_property": ["The learned potential PET-OMat, first guess at the structure, which DFT may not use (28 atoms): 7 s on 4 vCPUs (Intel Xeon).", "The learned potential PET-OMat, screening and relaxations of candidate slabs, 4 runs (at most 112 atoms): from 54 s (1 face) to 7.7 min (13 faces) on 16 vCPUs (Intel Xeon), summing to 14 min.", "r²SCAN relaxation in a fixed cell, 4 runs (cell with vacuum): from 37 s (28 atoms, 55 k-points, 7 steps) to 4.1 min (112 atoms, 12 k-points, 7 steps) on 16 vCPUs (Intel Xeon), summing to 7.8 min.", "r²SCAN single point, 8 runs: from 23 s (28 atoms, 112 k-points, cell with vacuum) to 3.3 min (112 atoms, 24 k-points, cell with vacuum) on 16 vCPUs (Intel Xeon), summing to 11 min.", "Together these used 8.8 vCPU-hours.", "These runs were for 4 cuts of its faces together."]}}